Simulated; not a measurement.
{"formula": "MnTe2", "space_group": "Pnnm", "property": "magnetic ground state among collinear orders", "method": {"name": "r²SCAN", "program": "dft", "known_error": "On metals of V to Ni other than oxides and halides in our tests, it told rightly whether a magnet has a net moment or is an antiferromagnet in 82 of 96, made strong magnets' net moments 14% too large on average, and gave moments to 13 of 22 that have no magnetic order."}, "notes": ["The moments are spins alone, and a site's is that within a sphere whose radius is about 0.4 of its atom's shortest bond.", "The values with spin–orbit coupling rest on a further run, with no atom moved and the spins started along c. All the others leave it out.", "r²SCAN can give a metal moments that are too large, or that the real one lacks, and can choose the wrong order.", "r²SCAN's large moments on Mn made several metals' volumes over 5% too large in our tests."], "caution": "Some of these results are doubtful; see the notes after them.", "values": {"magnetic_order": "antiferromagnetic", "kind_of_order_is_decided_in_this_method": true, "net_moment_μB_per_formula_unit": 0.0, "site_moments_μB": {"Mn": [4.34, -4.34]}, "with_spin_orbit": {"sizes_of_spin_moments_μB": {"Mn": 4.34}}, "without_it_on_the_same_k_points": {"sizes_of_spin_moments_μB": {"Mn": 4.35}}, "list_of_orders": [{"order": "the ground state's order (spins opposed in none of the Mn–Mn pairs at 4.29 Å, all at 4.99 Å and none at 5.73 Å)", "energy_meV_per_magnetic_atom": -111}, {"order": "spins opposed in all of the Mn–Mn pairs at 4.29 Å, half at 4.99 Å and none at 5.73 Å", "energy_meV_per_magnetic_atom": -83}, {"order": "spins opposed in none of the Mn–Mn pairs at 4.29 Å, half at 4.99 Å and all at 5.73 Å", "energy_meV_per_magnetic_atom": -71}, {"order": "spins opposed in none of the Mn–Mn pairs at 4.29 Å, half at 4.99 Å and none at 5.73 Å", "energy_meV_per_magnetic_atom": -71}, {"order": "parallel spins", "energy_meV_per_magnetic_atom": 0}]}, "structure": {"cell": {"a": 5.734, "b": 6.958, "c": 4.287}, "sites": [["Mn", "2a", 0, 0, 0], ["Te", "4g", 0.1937, 0.3785, 0]], "relaxed_in": "r²SCAN", "starting_structure": "a calculated one from the Materials Cloud three-dimensional crystals database, as copied in the data set Massive Atomic Diversity"}, "ground_state": {"method": "r²SCAN", "program": "dft", "energy_above_hull_meV_per_atom": 26}, "notes_on_the_results": {"notes": ["By their coarse meshes of k-points, the list's energies can be several meV off.", "The crystal lies 26 meV per atom above another structure of this formula, a measured one (COD 1011352) in space group Pa-3.", "Spins are parallel out to 4.29 Å, and opposed in all of the Mn–Mn pairs at 4.99 Å and in none at 5.73 Å. The spins form alternating (010) layers, 3.5 Å apart.", "This is the lowest state found from 20 collinear starts. The list's distances and energies, per Mn, are from rougher runs with fewer k-points, on one structure close to the final one. With the two compared states relaxed and with the full k-points, this state lies 104 meV per Mn below parallel spins. The list leaves out further states, from −68 up."]}}